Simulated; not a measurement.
{"formula": "Ca3AgIn", "space_group": "Cmcm", "property": "Bader charges", "method": {"name": "r²SCAN, with Bader's analysis of the density", "program": "our DFT code", "known_error": "In our tests on over 100 crystals, our DFT code's and VASP's mean charges of an element differed by 0.01 e in the median, and by about 0.3 e at most, in perchlorates, where our DFT code's match a calculation with all the electrons."}, "notes": ["Sites are numbered by element in the order of the structure's list, and are given only where an element's atoms differ by 0.05 e or more.", "A Bader charge is not an oxidation state: in a salt it's usually smaller, and in an alloy it also counts how the atoms share the space.", "Our own script averages the atoms' charges, and gives any maximum of the density on a bond between two like atoms of a non-metal or metalloid to those atoms.", "Electrons between the atoms, as in an electride, count as an atom's unless the density has a maximum there."], "values": {"mean_charges_e": {"Ca": 1.2, "Ag": -1.66, "In": -1.95}, "charges_of_unlike_sites_e": {"Ca1": 1.2, "Ca2": 1.33, "Ca3": 1.08}, "mean_basin_volumes_Å3": {"Ca": 18.9, "Ag": 43.6, "In": 49.8}}, "structure": {"cell": {"a": 5.372, "b": 20.857, "c": 5.36}, "sites": [["Ca", "4c", 0, 0.072, 0.25], ["Ca", "4c", 0, 0.2492, 0.25], ["Ca", "4c", 0, 0.4261, 0.25], ["Ag", "4c", 0, 0.66, 0.25], ["In", "4c", 0, 0.842, 0.25]], "relaxed_in": "r²SCAN", "starting_structure": "a calculated one from the Alexandria database"}, "ground_state": {"method": "r²SCAN", "program": "our DFT code", "energy_above_hull_meV_per_atom": 60, "magnetic_order": "none"}, "run_times": {"this_property": ["Our DFT code, r²SCAN single point with Bader charges (10 atoms, 320 k-points): 38 s on 4 vCPUs (AMD EPYC)."]}}